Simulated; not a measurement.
{"material": "amorphous ZrO₂ on monolayer MoS₂", "family": "amorphous insulators on monolayer channels", "design": {"channel": "MoS2", "host": "Zr", "guest": null, "share": 0.4, "nitrogen": 0}, "what": "one periodic stack of amorphous ZrO₂ and monolayer MoS₂, with two interfaces", "formula": "Mo12Zr37H8O78S24", "method": "A stack is periodic, with one perfect trigonal prismatic sheet of 12 formula units between the two faces of a film of the insulator. The film was melted and quenched alone by the learned potential PET-MAD, with every mass set to 25 u, and four hydrogens on each face, which extra anions balance (two H₂O in an oxide). Restraints kept it within 21 Å, the anions apart, and each hydrogen on an anion near its face. That potential, with D3's dispersion, laid the sheet on the film and set the stack's height. Then r²SCAN+rVV10 relaxed its atoms for up to about eight steps at Γ, and r²SCAN at one other k-point lined up the sheet and the film's middle by the potentials at their atoms. The insulator's edges are medians over 6 cells of the glass alone, which PET-MAD quenched and r²SCAN relaxed. They are from PBE0 with 1/ε∞ of exact exchange, in one snapshot of PET-MAD's zero-point and 300 K vibrations. The sheet is cut from the 2H crystal, as r²SCAN+rVV10 relaxes that. Its edges are the free sheet's in HSE06, each moved as spin–orbit coupling moves r²SCAN's. The code is our DFT code, but for the crystal, the spin–orbit shifts and the glass's ε∞, which are VASP's.", "check_against_measurements": {"summary": "This method failed its check, against 20 barriers for holes by photoemission on MoS₂ and WS₂ of one or more layers. A change of insulator was 1.31 eV off (root mean square), where 0.5 was allowed and predicting no change gives 1.28. The values were 1.0 eV off, and the worst, one each of TiO₂ and ZnO, 2.5 eV. Three changes of channel on silica were 0.95 eV off, against 0.57. Six conduction edges by internal photoemission were from 0.4 eV too low to 1.4 eV too high. These figures are from before hydrogen was tethered to the anions in the melt. The channel's gap, which the barrier for electrons subtracts, is unchecked, as are the density, the permittivity and the bonds.", "properties": {}}, "caveats": ["The barriers rest on the dipoles of the film's faces, which the potential and the assumed amount of hydrogen set, and the standard errors leave that out. The potential feels no long-range field, and nothing keeps a film unpolarised. So a stack's barriers are for the film's middle, between faces whose own can differ by 2 eV. An insulator that is grown on a sheet may meet it quite differently, and its screening of the sheet's gap isn't included.", "A stack has a gap if r²SCAN gives it over 0.3 eV at its one k-point. The others are averaged in, and the mean is unsound if they are the majority.", "By our own rule, a cell is partly crystallised if its cations' strongest Bragg peak is over half a perfect crystal's. Glassy ones have 0.15 to 0.4 of it, and some lie between.", "The hybrid's gaps of these glasses can miss those of real films by about 2 eV either way. Silica's is 9.9 eV against a measured 8.9 (Afanas'ev and Stesmans, 2000).", "The quick quench leaves defects in some films, such as molecules of water, or silicon with under four anions."], "against_photoemission": "In this design's mean, the barrier for holes is 1.17 eV below one group's measured value. In this design's estimate for four sheets, against channels of more than one layer, the barrier for holes is 0.57 eV above one group's measured value. Those two groups' measurements conflict by about 1.7 eV, once the calculated change with thickness is allowed for.", "this_stack": {"electron_barrier_ev": 2.109, "hole_barrier_ev": 1.25, "r2scan_gap_at_one_k_point_ev": 1.712}, "mean_of_all_stacks": {"electron_barrier_ev": 1.768, "hole_barrier_ev": 1.591, "percent_with_a_gap": 100.0}, "partly_crystallised": false, "strongest_bragg_peak_of_the_cations": 0.308, "closest_pair_across_without_hydrogen": {"atoms": "S–O", "angstrom": 3.07}, "hydrogens_on_no_anion": 0, "quench_ps": 14.1, "structure_from_learned_potential": {"lattice_angstrom": [[11.0, 0.0, 0.0], [-5.5, 9.526, 0.0], [0.0, 0.0, 26.677]], "sites_fractional": [["Mo", 0.1639, 0.6494, 0.0536], ["S", 0.8315, 0.318, 0.9944], ["S", 0.8315, 0.3181, 0.1109], ["Mo", 0.3318, 0.9849, 0.053], ["S", 0.9985, 0.6508, 0.9948], ["S", 0.9968, 0.651, 0.111], ["Mo", 0.1649, 0.152, 0.0521], ["S", 0.8312, 0.8177, 0.9943], ["S", 0.8314, 0.8185, 0.1108], ["Mo", 0.3313, 0.4839, 0.0527], ["S", 0.9978, 0.1514, 0.9941], ["S", 0.9984, 0.1514, 0.1106], ["Mo", 0.4996, 0.8175, 0.0535], ["S", 0.1647, 0.4846, 0.9947], ["S", 0.1644, 0.4829, 0.1112], ["Mo", 0.4979, 0.3181, 0.0523], ["S", 0.1654, 0.9846, 0.9943], ["S", 0.165, 0.9864, 0.1107], ["Mo", 0.6648, 0.6508, 0.0527], ["S", 0.3316, 0.3186, 0.994], ["S", 0.3312, 0.3175, 0.1106], ["Mo", 0.8317, 0.9848, 0.0525], ["S", 0.4983, 0.6512, 0.9947], ["S", 0.4984, 0.6501, 0.1113], ["Mo", 0.6655, 0.1516, 0.0526], ["S", 0.3312, 0.8148, 0.9964], ["S", 0.332, 0.8184, 0.1116], ["Mo", 0.8305, 0.4837, 0.0527], ["S", 0.4991, 0.1513, 0.9946], ["S", 0.4987, 0.1524, 0.1107], ["Mo", 0.998, 0.8182, 0.0526], ["S", 0.665, 0.4848, 0.9943], ["S", 0.664, 0.4841, 0.1107], ["Mo", 0.9976, 0.3175, 0.0525], ["S", 0.6645, 0.9841, 0.9947], ["S", 0.6664, 0.9859, 0.1112], ["Zr", 0.0226, 0.8006, 0.4513], ["O", 0.2122, 0.3642, 0.8262], ["O", 0.1763, 0.8078, 0.8233], ["Zr", 0.7692, 0.2224, 0.6921], ["O", 0.2991, 0.0533, 0.3156], ["Zr", 0.2791, 0.204, 0.4523], ["Zr", 0.3828, 0.8015, 0.4919], ["O", 0.2185, 0.5332, 0.6131], ["O", 0.8598, 0.3833, 0.6344], ["O", 0.8792, 0.0422, 0.4374], ["O", 0.1792, 0.0666, 0.6759], ["Zr", 0.126, 0.8919, 0.2899], ["O", 0.1903, 0.7451, 0.7165], ["Zr", 0.0226, 0.6599, 0.7839], ["O", 0.6792, 0.2902, 0.5235], ["O", 0.5839, 0.9441, 0.4503], ["O", 0.2744, 0.1188, 0.8473], ["O", 0.0046, 0.9648, 0.3076], ["O", 0.3558, 0.6798, 0.422], ["O", 0.7992, 0.2609, 0.4423], ["O", 0.4461, 0.1446, 0.4262], ["O", 0.1002, 0.1857, 0.7561], ["Zr", 0.0347, 0.3151, 0.788], ["O", 0.8139, 0.1071, 0.5219], ["O", 0.3485, 0.9656, 0.6701], ["O", 0.0076, 0.8287, 0.7388], ["Zr", 0.7686, 0.5112, 0.6591], ["Zr", 0.2871, 0.4201, 0.3655], ["O", 0.3611, 0.1175, 0.7582], ["O", 0.4381, 0.4401, 0.547], ["O", 0.877, 0.7296, 0.6481], ["O", 0.8217, 0.662, 0.7972], ["O", 0.233, 0.8225, 0.4452], ["Zr", 0.36, 0.9899, 0.8159], ["O", 0.0091, 0.3159, 0.6984], ["O", 0.1524, 0.785, 0.3476], ["O", 0.0574, 0.4466, 0.443], ["O", 0.3612, 0.1893, 0.5169], ["Zr", 0.9879, 0.24, 0.4658], ["O", 0.5085, 0.8757, 0.6307], ["O", 0.5188, 0.3936, 0.8077], ["Zr", 0.4101, 0.1981, 0.6869], ["O", 0.8858, 0.1628, 0.8398], ["O", 0.8159, 0.2276, 0.7639], ["O", 0.5449, 0.6497, 0.6235], ["O", 0.0718, 0.6632, 0.6312], ["O", 0.8105, 0.1096, 0.6321], ["Zr", 0.1094, 0.5363, 0.6878], ["O", 0.6299, 0.0207, 0.7129], ["O", 0.7462, 0.8948, 0.7964], ["O", 0.1244, 0.2233, 0.6131], ["O", 0.1018, 0.516, 0.7664], ["O", 0.5327, 0.7689, 0.5289], ["Zr", 0.4867, 0.5515, 0.6894], ["O", 0.6446, 0.7452, 0.4408], ["Zr", 0.1865, 0.1233, 0.5711], ["Zr", 0.7406, 0.898, 0.4985], ["O", 0.1412, 0.2622, 0.4112], ["Zr", 0.3112, 0.2764, 0.7946], ["O", 0.1804, 0.5112, 0.3438], ["Zr", 0.9102, 0.9575, 0.3721], ["O", 0.9898, 0.6623, 0.5187], ["O", 0.6886, 0.5247, 0.3504], ["O", 0.0826, 0.9156, 0.5877], ["O", 0.3328, 0.6107, 0.7021], ["O", 0.4192, 0.4009, 0.4218], ["O", 0.4934, 0.012, 0.5239], ["Zr", 0.5999, 0.1389, 0.4661], ["Zr", 0.7084, 0.4512, 0.7809], ["O", 0.5407, 0.3984, 0.643], ["O", 0.2626, 0.597, 0.5171], ["O", 0.6099, 0.1764, 0.6127], ["O", 0.7784, 0.8574, 0.5762], ["O", 0.3568, 0.9442, 0.8975], ["O", 0.4961, 0.6123, 0.3527], ["Zr", 0.3999, 0.5864, 0.5681], ["O", 0.7268, 0.904, 0.3457], ["O", 0.8726, 0.9567, 0.6912], ["O", 0.2963, 0.3086, 0.3125], ["O", 0.8974, 0.8399, 0.4992], ["Zr", 0.5402, 0.3409, 0.5672], ["Zr", 0.7977, 0.7926, 0.7495], ["O", 0.9077, 0.5361, 0.7154], ["Zr", 0.156, 0.6207, 0.3969], ["Zr", 0.8871, 0.7461, 0.57], ["O", 0.4621, 0.925, 0.3596], ["O", 0.8736, 0.4741, 0.8173], ["O", 0.1238, 0.1852, 0.5049], ["Zr", 0.4277, 0.9863, 0.5982], ["O", 0.8811, 0.7805, 0.3987], ["O", 0.5659, 0.0941, 0.8354], ["O", 0.6716, 0.5727, 0.7187], ["Zr", 0.7977, 0.2353, 0.576], ["Zr", 0.1167, 0.6008, 0.566], ["O", 0.4464, 0.8792, 0.7793], ["O", 0.1129, 0.8252, 0.222], ["O", 0.9687, 0.6102, 0.4204], ["Zr", 0.0457, 0.1467, 0.6827], ["Zr", 0.678, 0.0361, 0.7943], ["O", 0.2773, 0.8101, 0.5583], ["Zr", 0.8735, 0.4588, 0.4748], ["Zr", 0.1019, 0.8483, 0.6743], ["Zr", 0.6986, 0.8856, 0.643], ["O", 0.6403, 0.307, 0.7114], ["Zr", 0.5509, 0.8188, 0.3855], ["Zr", 0.3228, 0.9746, 0.3796], ["O", 0.607, 0.7657, 0.7091], ["O", 0.712, 0.4979, 0.4654], ["O", 0.3617, 0.3442, 0.7161], ["Zr", 0.4171, 0.8286, 0.7084], ["Zr", 0.6288, 0.5621, 0.4157], ["O", 0.9619, 0.3974, 0.535], ["O", 0.151, 0.0061, 0.4212], ["O", 0.7453, 0.5302, 0.5803], ["O", 0.3732, 0.159, 0.6061], ["H", 0.5516, 0.6097, 0.325], ["H", 0.3084, 0.2271, 0.3086], ["H", 0.7868, 0.5589, 0.3452], ["H", 0.0921, 0.7949, 0.1879], ["H", 0.243, 0.1152, 0.8811], ["H", 0.9159, 0.1126, 0.8611], ["H", 0.421, 0.0137, 0.9211], ["H", 0.2689, 0.8834, 0.9139]]}, "structure_after_r2scan": {"lattice_angstrom": [[11.0, 0.0, 0.0], [-5.5, 9.526, 0.0], [0.0, 0.0, 26.677]], "sites_fractional": [["Mo", 0.166, 0.6265, 0.0538], ["S", 0.8331, 0.2939, 0.9946], ["S", 0.8333, 0.294, 0.1118], ["Mo", 0.333, 0.9604, 0.0535], ["S", 0.9999, 0.627, 0.9948], ["S", 0.9991, 0.6272, 0.1117], ["Mo", 0.1667, 0.1278, 0.0528], ["S", 0.8332, 0.794, 0.9945], ["S", 0.8334, 0.7942, 0.1117], ["Mo", 0.3332, 0.4609, 0.0532], ["S", 0.9996, 0.1276, 0.9944], ["S", 0.0001, 0.1274, 0.1115], ["Mo", 0.5004, 0.7939, 0.0537], ["S", 0.1663, 0.4609, 0.9947], ["S", 0.1664, 0.4599, 0.112], ["Mo", 0.4998, 0.2945, 0.0531], ["S", 0.1666, 0.9606, 0.9945], ["S", 0.1666, 0.9616, 0.1115], ["Mo", 0.6667, 0.6274, 0.0531], ["S", 0.3334, 0.2948, 0.9944], ["S", 0.333, 0.294, 0.1116], ["Mo", 0.8333, 0.9607, 0.0531], ["S", 0.5001, 0.6278, 0.9947], ["S", 0.5001, 0.6269, 0.1119], ["Mo", 0.6672, 0.1273, 0.0534], ["S", 0.3326, 0.7918, 0.9959], ["S", 0.3332, 0.7939, 0.1122], ["Mo", 0.8326, 0.4602, 0.0532], ["S", 0.5007, 0.1276, 0.9952], ["S", 0.5, 0.1277, 0.1118], ["Mo", 0.9998, 0.7943, 0.0531], ["S", 0.6666, 0.4609, 0.9945], ["S", 0.6661, 0.4605, 0.1117], ["Mo", 0.9998, 0.2941, 0.0531], ["S", 0.6663, 0.9604, 0.9947], ["S", 0.6673, 0.9609, 0.1119], ["Zr", 0.0168, 0.8062, 0.4506], ["O", 0.2143, 0.3708, 0.8251], ["O", 0.1813, 0.8159, 0.8226], ["Zr", 0.7685, 0.229, 0.6913], ["O", 0.2885, 0.0516, 0.3135], ["Zr", 0.2774, 0.214, 0.4509], ["Zr", 0.3791, 0.8122, 0.4921], ["O", 0.2152, 0.5503, 0.6148], ["O", 0.8629, 0.3924, 0.6345], ["O", 0.8781, 0.0505, 0.4373], ["O", 0.1824, 0.0784, 0.6741], ["Zr", 0.1148, 0.8874, 0.2898], ["O", 0.1931, 0.7522, 0.7135], ["Zr", 0.0255, 0.6678, 0.7838], ["O", 0.6794, 0.2981, 0.5258], ["O", 0.5793, 0.9565, 0.4504], ["O", 0.2769, 0.1253, 0.8466], ["O", 0.9938, 0.9606, 0.3074], ["O", 0.3526, 0.687, 0.4231], ["O", 0.7934, 0.2677, 0.4438], ["O", 0.4377, 0.1504, 0.4245], ["O", 0.1024, 0.1949, 0.7544], ["Zr", 0.0367, 0.3242, 0.7868], ["O", 0.8165, 0.1155, 0.5225], ["O", 0.3502, 0.9748, 0.67], ["O", 0.0133, 0.8368, 0.7382], ["Zr", 0.7749, 0.5255, 0.6583], ["Zr", 0.287, 0.4297, 0.3651], ["O", 0.3646, 0.1246, 0.7572], ["O", 0.4368, 0.458, 0.5489], ["O", 0.8704, 0.7431, 0.6489], ["O", 0.8265, 0.6691, 0.797], ["O", 0.228, 0.8289, 0.4452], ["Zr", 0.3649, 0.9989, 0.815], ["O", 0.0112, 0.3259, 0.6987], ["O", 0.1413, 0.7885, 0.3492], ["O", 0.0526, 0.4532, 0.4435], ["O", 0.369, 0.2123, 0.5154], ["Zr", 0.9861, 0.247, 0.4664], ["O", 0.5078, 0.877, 0.6311], ["O", 0.5214, 0.399, 0.8068], ["Zr", 0.4143, 0.2073, 0.6861], ["O", 0.8892, 0.1683, 0.8381], ["O", 0.8154, 0.2373, 0.7635], ["O", 0.5475, 0.6577, 0.6244], ["O", 0.0541, 0.6705, 0.6294], ["O", 0.8248, 0.1204, 0.6329], ["Zr", 0.1067, 0.5439, 0.687], ["O", 0.6364, 0.0249, 0.7119], ["O", 0.7513, 0.902, 0.7965], ["O", 0.1345, 0.241, 0.6126], ["O", 0.105, 0.5261, 0.7657], ["O", 0.531, 0.784, 0.53], ["Zr", 0.4903, 0.5589, 0.6901], ["O", 0.6396, 0.7541, 0.4419], ["Zr", 0.1944, 0.1389, 0.571], ["Zr", 0.7385, 0.9065, 0.4991], ["O", 0.1419, 0.2731, 0.4114], ["Zr", 0.3137, 0.2837, 0.7939], ["O", 0.1783, 0.5198, 0.3447], ["Zr", 0.9037, 0.9614, 0.3721], ["O", 0.9884, 0.6717, 0.518], ["O", 0.6821, 0.5285, 0.35], ["O", 0.0852, 0.9305, 0.5871], ["O", 0.336, 0.6164, 0.7024], ["O", 0.4187, 0.4111, 0.4209], ["O", 0.4872, 0.0227, 0.5239], ["Zr", 0.5924, 0.1509, 0.4668], ["Zr", 0.7118, 0.4558, 0.7801], ["O", 0.5465, 0.4083, 0.6421], ["O", 0.2604, 0.6083, 0.518], ["O", 0.6186, 0.1727, 0.6168], ["O", 0.7772, 0.8669, 0.5762], ["O", 0.3615, 0.9411, 0.8955], ["O", 0.4949, 0.6228, 0.353], ["Zr", 0.4003, 0.6054, 0.5704], ["O", 0.7207, 0.9104, 0.3465], ["O", 0.8772, 0.9658, 0.6922], ["O", 0.291, 0.3139, 0.3123], ["O", 0.8925, 0.8448, 0.4989], ["Zr", 0.5435, 0.3619, 0.5655], ["Zr", 0.8021, 0.7994, 0.7495], ["O", 0.9088, 0.5436, 0.7157], ["Zr", 0.1514, 0.6265, 0.3981], ["Zr", 0.89, 0.7599, 0.5704], ["O", 0.452, 0.9276, 0.3589], ["O", 0.8774, 0.4805, 0.8172], ["O", 0.1241, 0.193, 0.5047], ["Zr", 0.4322, 0.9948, 0.599], ["O", 0.8695, 0.7828, 0.3996], ["O", 0.5708, 0.1043, 0.8339], ["O", 0.6754, 0.5788, 0.7192], ["Zr", 0.8018, 0.2425, 0.5769], ["Zr", 0.1117, 0.6109, 0.5659], ["O", 0.4511, 0.8883, 0.7783], ["O", 0.1011, 0.8061, 0.2238], ["O", 0.9616, 0.6147, 0.4206], ["Zr", 0.0458, 0.1576, 0.6811], ["Zr", 0.6829, 0.0437, 0.7933], ["O", 0.2764, 0.8191, 0.5599], ["Zr", 0.8694, 0.4651, 0.4756], ["Zr", 0.1062, 0.8611, 0.6736], ["Zr", 0.7032, 0.8935, 0.6446], ["O", 0.6403, 0.3124, 0.7112], ["Zr", 0.545, 0.828, 0.3864], ["Zr", 0.3153, 0.9805, 0.3787], ["O", 0.611, 0.7724, 0.71], ["O", 0.7022, 0.4984, 0.4659], ["O", 0.3658, 0.3519, 0.7157], ["Zr", 0.4192, 0.833, 0.7077], ["Zr", 0.6299, 0.574, 0.4156], ["O", 0.9623, 0.4063, 0.535], ["O", 0.1439, 0.0117, 0.42], ["O", 0.7485, 0.5436, 0.5794], ["O", 0.383, 0.1698, 0.6042], ["H", 0.5497, 0.6217, 0.3247], ["H", 0.2987, 0.2302, 0.3075], ["H", 0.776, 0.547, 0.344], ["H", 0.0752, 0.7546, 0.193], ["H", 0.2348, 0.1141, 0.879], ["H", 0.9186, 0.1123, 0.8566], ["H", 0.4253, 0.0027, 0.921], ["H", 0.2749, 0.8704, 0.9104]]}, "definitions": "The barrier for holes is the channel's valence edge less the insulator's, and that for electrons is the insulator's conduction edge less the channel's. By our own rule, the glass's valence edge passes over one filled level for every 20 anions, which in oxides usually puts it 0.2 to 0.7 eV under the highest, and with nitrogen can put it further. Its conduction edge passes over up to as many empty levels that are spread over fewer than ten atoms.", "run_times": ["r²SCAN and HSE06 on the channel in our DFT code, 2 runs (3 to 12 atoms): 8 to 30 s each on 16 vCPUs (AMD EPYC, Intel Xeon).", "melt, quench and vibrations of the glass with PET-MAD, 6 runs (99 atoms): 888 to 1,535 s each on 4 vCPUs (AMD EPYC, Intel Xeon).", "r²SCAN relaxation of the glass in our DFT code, 6 runs (99 atoms): 70 to 394 s each on 16 vCPUs (AMD EPYC, Intel Xeon).", "levels of the glass in our DFT code, once with HSE06 and twice with dielectric-dependent PBE0, 6 runs (99 atoms): 195 to 486 s each on 16 vCPUs (AMD EPYC, Intel Xeon).", "melt and quench of the film with PET-MAD, 16 runs (123 atoms): 1,994 to 2,267 s each on 4 vCPUs (AMD EPYC).", "relaxation of the sheet on the film with PET-MAD and D3, 16 runs (159 atoms): 341 to 618 s each on 4 vCPUs (AMD EPYC).", "r²SCAN+rVV10 relaxation of the stack in our DFT code, 16 runs (159 atoms): 67 to 252 s each on 16 vCPUs (AMD EPYC, Intel Xeon)."]}